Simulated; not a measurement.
{"stack_from_the_bottom_up": "Ti(0001) | Al(111)", "subject": "The electrical resistance and the adhesion of a clean, sharp join of two conductors, as at the floor of a via in a chip's wiring.", "series": ["Sharp joins with Ti(0001) (what changes is the other conductor, and with it the match of the lattices)", "Sharp joins with Al(111) (what changes is the other conductor, and with it the match of the lattices)"], "method": {"structure": "Plane-wave PAW r²SCAN in our DFT code, at 0 K, with a smooth cutoff centred on 450 eV and no spin–orbit coupling. The slab has 40 atoms and 29 Å², with vacuum beyond it and a dipole correction. Its crystals share one plane lattice, at which each bulk was relaxed along the normal. Each lead's outer planes keep that bulk's spacing, and the upper ones move as one block. The rest was relaxed with 28 k-points in the plane and 0.2 eV of Gaussian smearing, with spin. The candidate forms were ranked without spin, and only the lowest few were tried with it.", "search": "The learned potentials PET-MAD-XS and PET-MAD proposed forms, in 360 relaxations and short anneals. Those varied each crystal's translation and twin, and the number of each lead's atoms at its face (by whole formula units), which come from or go to its bulk. 2 of 2 independent searches ended within 0.01 J/m² of PET-MAD's lowest. r²SCAN relaxed 6 forms, and the lowest that kept both leads' crystals whole is given. The faces, their terminations and orientation, and the repeat were chosen, and not searched. The interfaces were kept sharp, so mixing and reaction weren't tried.", "resistance": "Landauer transmission at zero bias between two semi-infinite perfect crystals, from plane-wave PAW DFT in our DFT code, in r²SCAN, PBEsol and LAK (the meta-GGA of Lebeda, Aschebrock and Kümmel), all on one structure. The junction's potential comes from a slab of 80 atoms, with about 15 Å or more of each crystal, k-points that span 38 Å or more, a Gaussian smearing of 0.1 eV and no search for lower electronic states. Each crystal's potential comes from a bulk run of its own. The plane waves fade out smoothly around 360 eV in r²SCAN, 330 eV in PBEsol and 570 eV in LAK. The conductance per area, G, is averaged over the electrons' energies at 300 K, with the atoms at rest, and is summed over 202 inequivalent k-points in r²SCAN, on a fixed mesh of 20×20. With G₁ and G₂ the perfect crystals' ballistic conductances, the specific resistance is 1/G − (1/G₁ + 1/G₂)/2, a formula that takes the arriving electrons' directions to be randomised. 1 fΩ m² is 10⁻¹⁵ Ω m².", "adhesion": "The work of adhesion parts two materials. A bare lead is left with a perfect, pure face, for which any atoms come from or go to its bulk. Each half keeps the stack's plane lattice, and was shaken and relaxed by r²SCAN, with no search for reconstructions. The energies are single points with 64 k-points and 0.15 eV of smearing, extrapolated to none, each with a search for lower electronic states, which tries other magnetic orders in r²SCAN only. PBEsol and RPBE use r²SCAN's structures, scaled evenly to their own mean volume of the two leads."}, "checks_and_errors": {"resistance": "This method missed its lab check. On sharp joins of 27 pairs of elemental metals, the main method differed from the resistances measured in cold, mostly sputtered multilayers by a factor of 1.8 on average, with 16 too high, and several off by over threefold. A magnet counted by a quarter of the sum of its two spins' resistances. Without the 4 pairs that mix most in those samples the mean factor was 1.6. Where two pairs' measurements differ by over 75%, it ordered them rightly 83% of the time. Through a layer of h-BN it was many orders of magnitude under the one measurement, whose transferred sheet may not have been in clean contact. We found no usable measurement for a conducting liner, a residue or a compound's join. As a second code, SIESTA with TBtrans repeated 88 of our smaller junctions in PBEsol, on the same structures and by the same formula. Of those, 53 had a liner or residue, and 81 were drawn at random. It gave no result on 2 more. It hadn't finished 2 more. Our DFT code's whole resistance differed from SIESTA's by a median 1.9%, and by at most 17%.", "adhesion": "Works of adhesion missed our lab check, on 12 similar pairs, nearly all with Cu. Clean cells at 0 K differed from the measurements, most of which were made hot, by 99% of their size on average (10 too high).", "our_tests_of_these_stacks": "In 12 stacks, longer leads with refined k-points moved the resistance by under 4%, but by 9% through graphene. In eight, denser k-points moved the work by under 1%. Relaxing 4 Å more of each lead moved the work by up to 3%, and the resistance by up to 4% in six joins and by 5, 9 and 21% through three crystalline films. In 12 joins drawn at random, a search of twice the effort from another seed found a form over 0.01 J/m² lower once, by 0.02 J/m². Another orientation can change both values far more.", "limits": "A real join is often rough, mixed or contaminated. A small repeat has no widely spaced misfit dislocations, and fixes the crystals' orientation and strain."}, "layers_in_r²SCAN": {"lower Ti": {"crystal": "hcp", "surface_cells": 4, "principal_strains_in_the_plane_percent": [-1.9, -1.9], "strain_along_the_normal_percent": 1.5}, "upper Al": {"crystal": "fcc", "surface_cells": 4, "principal_strains_in_the_plane_percent": [2.0, 2.0], "strain_along_the_normal_percent": -1.5, "least_angle_between_its_closest_rows_and_those_of_the_crystal_below_deg": 0}, "atoms_added_to_the_lower_and_the_upper_lead's_perfect_face": [0, 0]}, "resistance": {"by_method": {"r²SCAN": {"specific_resistance_fOhm_m2": 3.39, "conductance_per_fOhm_m2": 0.223, "perfect_crystal's_ballistic_conductance_per_fOhm_m2": {"lower Ti": 0.695, "upper Al": 1.34}, "percent_of_channels_reflected": {"lower Ti": 67.9, "upper Al": 83.4}, "percent_that_must_reflect_for_want_of_a_channel_at_the_same_wavevector_of_this_cell": {"lower Ti": 2.0, "upper Al": 49.0}, "change_in_the_resistance_on_every_other_k_point_percent": -5.1}, "PBEsol": {"specific_resistance_fOhm_m2": 3.23, "conductance_per_fOhm_m2": 0.2355, "perfect_crystal's_ballistic_conductance_per_fOhm_m2": {"lower Ti": 0.75, "upper Al": 1.42}, "percent_of_channels_reflected": {"lower Ti": 68.6, "upper Al": 83.4}, "percent_that_must_reflect_for_want_of_a_channel_at_the_same_wavevector_of_this_cell": {"lower Ti": 4.0, "upper Al": 49.0}, "change_in_the_resistance_on_every_other_k_point_percent": -1.5}, "LAK": {"specific_resistance_fOhm_m2": 3.38, "conductance_per_fOhm_m2": 0.2211, "perfect_crystal's_ballistic_conductance_per_fOhm_m2": {"lower Ti": 0.654, "upper Al": 1.31}, "percent_of_channels_reflected": {"lower Ti": 66.2, "upper Al": 83.2}, "percent_that_must_reflect_for_want_of_a_channel_at_the_same_wavevector_of_this_cell": {"lower Ti": 1.0, "upper Al": 51.0}, "change_in_the_resistance_on_every_other_k_point_percent": -5.6}}, "range_across_methods_as_percent_of_their_mean": 5.0, "what_it_adds_to_a_via_of_10_by_10_nm_in_r²SCAN_ohm": 33.9, "specific_resistance_if_the_join_scattered_every_electron_at_random_from_r²SCAN's_leads_fOhm_m2": 1.09}, "adhesion": {"lower Ti | upper Al": {"work_of_adhesion_J_m2": {"r²SCAN": 3.66, "PBEsol": 3.82, "RPBE": 3.19}, "work_functions_of_the_parted_faces_in_r²SCAN_eV": {"lower half": 4.06, "upper half": 4.18}}}, "with_copper_for_comparison": {"Ti(0001) | Cu(111)": {"specific_resistance_fOhm_m2": {"r²SCAN": 4.8, "PBEsol": 4.22, "LAK": 5.12}, "work_of_adhesion_J_m2": {"r²SCAN": 3.36, "PBEsol": 3.66, "RPBE": 2.77}}, "Cu(111) | Al(111)": {"specific_resistance_fOhm_m2": {"r²SCAN": 0.381, "PBEsol": 0.328, "LAK": 0.408}, "work_of_adhesion_J_m2": {"r²SCAN": 2.55, "PBEsol": 2.68, "RPBE": 1.96}}}, "bonds_and_charges_in_r²SCAN": {"lower Ti | upper Al": {"spacing_of_the_two_first_layers_A": 2.28, "their_ranges_of_heights_A": [0.0, 0.0], "pairs_of_the_two_materials": {"Ti-Al": {"shortest_A": 2.82, "within_3.19_A": {"per_nm2": 41.8, "mean_A": 2.82}}}, "atoms_at_the_interface": {"lower Ti": {"Ti": {"atoms": 4, "mean_hirshfeld_moment_muB": 0.0}}, "upper Al": {"Al": {"atoms": 4, "mean_hirshfeld_moment_muB": 0.0}}}}, "the leads' deeper relaxed planes": {"lower Ti": {"Ti": {"atoms": 8, "mean_hirshfeld_moment_muB": 0.03}}, "upper Al": {"Al": {"atoms": 8, "mean_hirshfeld_moment_muB": 0.0}}}}, "notes": ["r²SCAN found moments of up to 1.4 μB in the stack and 1.4 μB in the lower half, counting the slab's far faces.", "PBEsol found moments of up to 0.7 μB in the stack and 0.8 μB in the lower half, counting the slab's far faces.", "RPBE found moments of up to 1.1 μB in the stack and 1.1 μB in the lower half, counting the slab's far faces."], "structure": {"about": "The relaxed slab. Its first 8 atoms and its next 8 are perfect crystal, which the lower and the upper lead continue.", "cell_A": [[5.7604, 0.0, 0.0], [-2.8802, 4.9886, 0.0], [0.0, 0.0, 34.0]], "atoms_A": [["Ti", 0.0, 0.0, 8.854], ["Ti", -1.44, 2.494, 8.854], ["Ti", 2.88, 0.0, 8.854], ["Ti", 1.44, 2.494, 8.854], ["Ti", -1.44, 4.157, 6.5], ["Ti", 0.0, 1.663, 6.5], ["Ti", 1.44, 4.157, 6.5], ["Ti", 2.88, 1.663, 6.5], ["Al", 4.301, 0.856, 25.105], ["Al", 1.421, 0.856, 25.105], ["Al", -0.019, 3.35, 25.105], ["Al", 2.861, 3.35, 25.105], ["Al", -0.019, 1.688, 27.376], ["Al", 2.861, 1.688, 27.376], ["Al", 1.421, 4.182, 27.376], ["Al", -1.459, 4.182, 27.376], ["Ti", -1.437, 4.157, 15.918], ["Ti", 0.003, 1.662, 15.918], ["Ti", 1.443, 4.157, 15.918], ["Ti", 2.883, 1.662, 15.918], ["Ti", 0.004, -0.003, 13.626], ["Ti", -1.436, 2.492, 13.626], ["Ti", 2.884, -0.003, 13.626], ["Ti", 1.444, 2.492, 13.626], ["Ti", -1.439, 4.157, 11.238], ["Ti", 0.001, 1.662, 11.238], ["Ti", 1.441, 4.157, 11.238], ["Ti", 2.881, 1.662, 11.238], ["Al", 2.877, 3.326, 18.196], ["Al", -0.003, 3.326, 18.196], ["Al", 1.437, 0.832, 18.196], ["Al", 4.317, 0.832, 18.196], ["Al", -1.447, 4.164, 20.473], ["Al", 1.433, 4.164, 20.473], ["Al", 2.873, 1.67, 20.473], ["Al", -0.007, 1.67, 20.473], ["Al", 2.858, 0.023, 22.797], ["Al", 5.738, 0.023, 22.797], ["Al", 4.298, 2.517, 22.797], ["Al", 1.418, 2.517, 22.797]]}, "run_times": ["r²SCAN relaxation of a bulk crystal, in our DFT code, 2 runs (1 to 2 atoms): 4 to 5 s each on 8 vCPUs (AMD EPYC).", "r²SCAN relaxation of the bulk crystals on their common plane lattice, in our DFT code (2 atoms): 16 s on 16 vCPUs (Intel Xeon).", "search for the stack's forms with the learned potentials PET-MAD-XS and PET-MAD, 2 runs (40 atoms): 157 to 227 s each on 16 vCPUs (AMD EPYC, Intel Xeon).", "r²SCAN relaxation of the stack, in our DFT code, 7 runs (40 atoms): 136 to 325 s each on 16 vCPUs (AMD EPYC 9755, Intel Xeon 6975P-C, Intel Xeon Platinum 8488C).", "r²SCAN single point, in our DFT code, 5 runs (20 to 40 atoms): 36 to 1,415 s each on 16 vCPUs (AMD EPYC, Intel Xeon, Intel Xeon 6975P-C).", "r²SCAN relaxation of one of the parted halves, in our DFT code, 3 runs (20 atoms): 41 to 144 s each on 16 vCPUs (AMD EPYC 9755, Intel Xeon).", "PBEsol relaxation of a bulk crystal, in our DFT code (2 atoms): 9 s on 16 vCPUs (AMD EPYC).", "PBEsol relaxation of a bulk crystal, in our DFT code (1 atoms): 4 s on 8 vCPUs (AMD EPYC).", "PBEsol single point, in our DFT code, 3 runs (20 to 40 atoms): 73 to 184 s each on 16 vCPUs (AMD EPYC, Intel Xeon).", "RPBE relaxation of a bulk crystal, in our DFT code (2 atoms): 10 s on 16 vCPUs (AMD EPYC).", "RPBE relaxation of a bulk crystal, in our DFT code (1 atoms): 5 s on 8 vCPUs (AMD EPYC).", "RPBE single point, in our DFT code, 3 runs (20 to 40 atoms): 29 to 157 s each on 16 vCPUs (AMD EPYC, Intel Xeon 6975P-C, Intel Xeon Platinum 8488C).", "r²SCAN transmission in our DFT code (80 atoms): 42 s on one H100.", "PBEsol transmission in our DFT code (80 atoms): 42 s on one H100.", "LAK transmission in our DFT code (80 atoms): 50 s on one H100."]}